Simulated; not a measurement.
{"title": "H₂O replacing Cl on (*Ge)₃GeCl, with a second H₂O as the proton's relay, on Ge(111), with one Cl on each top Ge atom", "sort": "exchange of an end group", "process": "chemical etching, by neutral molecules or atoms in a vacuum, with no ions, light or solvent", "equation": "(*Ge)₃GeCl + H₂O(g) + H₂O(g) → (*Ge)₃Ge(OH) + HCl(g) + H₂O(g)", "notation": "A star marks an atom that is bound to the rest of the solid, a dot a dangling bond, and (g) one molecule or atom in the gas.", "surface": "Ge(111), with one Cl on each top Ge atom.", "molecules": ["H₂O, water"], "series": [{"series": "A molecule breaks one of a surface atom's bonds (the etchant: H₂O; the surface: Ge(111), with one Cl on each top Ge atom; the site: 1; the bond: to Cl; the atom's end groups: Cl; the atom's bonds to the solid: 3)", "what_changes": "the proton's relay", "here": "H₂O"}, {"series": "A molecule breaks one of a surface atom's bonds (the etchant: H₂O; the proton's relay: H₂O; the atom's end groups: Cl; the atom's bonds to the solid: 3; the kind of bond: an end group's)", "what_changes": "the surface and its site", "here": "Ge(111), with one Cl on each top Ge atom; site 1; (*Ge)₃GeCl; bond to Cl"}, {"series": "A molecule breaks one of a surface atom's bonds (the etchant: H₂O; the proton's relay: H₂O; the surface: Ge(111), with one X on each top Ge atom; the site: 1; the bond: to X; the atom's end groups: X; the atom's bonds to the solid: 3)", "what_changes": "the halogen X", "here": "Cl"}], "method": {"slab": "The slab was cut from the bulk crystal, with 3 bilayers and an H-capped back. The lowest bilayer and its H are held. For this record DFT relaxed all but the 27 held atoms of the slab's 72 (Ge₅₄H₉Cl₉), in a periodic cell of 12.00 by 12.00 Å at 120° (1.25 nm²) that is 27.5 Å high. The cell's sides and the held atoms' places were set beforehand, with our DFT code, another plane-wave PAW code.", "dft": "Plane-wave PAW DFT in VASP 6.6.1, with a cutoff of 500 eV, a 2×2 mesh of k-points shifted from Γ by 0.5 and 0.5 of a step, Gaussian smearing of 0.01 eV and a dipole correction. Each gas is one molecule in a box, at the same cutoff. The PAW datasets are VASP's Cl_h, Ge_GW, Ge_d, H_GW and O_GW_new, whose projectors are applied in real space on slabs. Of an element's two, the one with the d shell as valence is for its atoms in the bonds that the search named, those that leave, those bound to N, O or F before the step, and a gas's. Structures were converged on r²SCAN+rVV10's own forces, to 0.045 eV/Å unless a doubt says otherwise, by our optimiser, in which a learned potential only chooses the next point. Each energy is then a single point from a fresh start, with its total moment held at a whole number. Where a closed shell on a slab had orbitals that polarise easily, or a narrow gap, a start with opposed moments was tried too, and a triplet if that won, if the gap was narrow or, in r²SCAN+rVV10, if one atom had filled and empty levels close together. A molecule with a small gap was tried at other total moments. Other methods began from r²SCAN+rVV10's moments, and on a slab kept an open shell's total. The lowest state is given, and that search can miss a lower one. The values in HSE06-D3(BJ), rev-vdW-DF2 and RPBE are such single points on r²SCAN+rVV10's structures, and not those methods' own minima or saddles. RPBE has no dispersion term, so can put a state that dispersion binds, as it does a large adsorbed molecule, far too high. The values on a finer k-mesh are single points on the same structures. Short launches in RPBE start each run, seed its spins, and print the charges of r²SCAN+rVV10's orbitals, which they then hold still. Their energies and forces, of which VASP can warn, aren't used. HSE06's exact exchange is on VASP's coarser grid (PRECFOCK = Fast), which by an estimate puts about 1% of such cases off by 0.02 to 0.05 eV, or over 10% of a small value.", "search": "Paths were searched with the potential PET-MAD (PET-MAD-S 1.6, learned from r²SCAN without spin), with D3(BJ) added. From 1 choice of reacting atoms it relaxed 179 poses with the bonds half made, tried to climb from 27 of them to saddles, and drove the bonds from 16 other starts, and found 30 paths, repeats included. 4 of the lowest paths were then tried in DFT. Each saddle has a negative curvature in DFT, and was followed down on both sides. A lower path, or another reaction altogether, may exist. Any barrier between the gas and the path's start wasn't searched for in DFT. Beside those counts, a second search from 35 new starts, with another learned potential, offered DFT one further path. The lowest product was also sought by a second search, from new starts. ", "clusters": "A value “on a cluster” is the slab's in HSE06-D3(BJ), plus the named method's less HSE06-D3(BJ)'s on H19ClGe7O2, which is cut from each structure around the reacting atoms, with H on its 15 cut bonds. A gas is its own cluster. Those runs are PySCF's, all-electron and scalar-relativistic (X2C), with density fitting and no counterpoise correction. The functionals are in x2c-TZVPPall with added diffuse functions, and the VV10 and rVV10 terms are evaluated on densities that were converged without them. Whatever the cluster leaves out, such as most of a molecule's binding by dispersion, stays the hybrid's. As a test of the cut, the change from r²SCAN+rVV10 to HSE06-D3(BJ) in the barrier differs by 0.05 eV between cluster and slab, or 8% of that value. In six steps of deposition, ωB97M-V's values on a cluster lay a mean 0.07 eV (6%) from its values on the whole slab in our DFT code, mostly binding more, and 0.19 eV (25%) for one adsorption.", "zero_point_terms": "They are harmonic, from the vibrations of 11 atoms at and around the reacting bonds, with all the others held. DFT's are from central differences of 0.03 Å, which soften the turning of an X–H, so that a free H₂'s or HF's reads up to about 200i cm⁻¹. "}, "known_errors": ["Where 17 saddles from the same search were set against experiments, mostly for small molecules on silicon and metals, r²SCAN+rVV10's energy from the gas was off by 0.38 eV on average (70% of their mean size), and too low in 16. Against seven measured activation energies of eliminations from silanes, halodisilanes and germanes in the gas, r²SCAN+rVV10 with zero-point terms was off by 0.18 eV on average (8%), and missed our mark on the changes between like reactions (0.28 eV off, or about 100% of their mean size). On those molecules ωB97M-V (7%) and CCSD(T) (5%) met our marks. The highest step of one atom's removal didn't predict the measured activation energies of eight whole etches of Si and SiO₂, and missed our mark. Three of those, all by halogens or their atoms, had a stage for which no path to a stable product was found, and the other five were off by 0.8 eV on average (about 80%). These checks, and any counts of repeated searches, are from calculations in our DFT code, another code. The quickest 26 of 28 steps that were searched afresh in both codes had the same sort of outcome, though in one a search found only a part of the path. Their r²SCAN+rVV10 barriers and other energies differed by a mean 0.018 eV (under 2%), and by at most 0.05 eV but for two reaction energies (0.13 and 0.28 eV), whose searches probably found different products. The other 2 weren't compared.", "In a random 44 steps with a whole barrier, a harder search from another seed moved that by a mean 0.04 eV (3%), and lowered no highest saddle by over 0.05 eV, but in two it found only a barrier 0.3 or 0.5 eV (5 or 48%) higher. Of eight with a partial or stray path, it lowered one by 1.05 eV (75% of those barriers' mean). Of 11 with no barrier, it gave a saddle in one. ", "Energies are electronic ones, extrapolated to no smearing, with no zero-point, thermal or entropy terms and no spin–orbit coupling. They hold for this slab and coverage, and the slab's size wasn't varied for this case."], "reacting_bonds": {"mechanism_searched": "The reacting Ge atom gains OH, and the Cl atom from which it parts gains H. The proton goes by way of a second H₂O, which takes it and gives up one of its own.", "site_and_mechanism": "by a relay", "bonds_to_form": ["Ge46–O73", "O76–H74", "Cl64–H77"], "bonds_to_break": ["O73–H74", "O76–H77", "Ge46–Cl64"]}, "outcome": "Two saddles were found on the path. The step's largest rise is from the adsorbed complex to the products apart. On the way other bonds change, and later change back (in intermediate 1, Ge37–Cl64 formed, and Ge28–Ge37 parted). ", "values": [{"quantity": "barrier", "definition": "The energy of saddle 1 less that of the adsorbed complex. It's the path's largest rise from a minimum to a later saddle. The path itself starts 0.06 eV above the latter, and no barrier between those two was calculated. Each method takes its own largest such value, among the sound states that it calculated, so in rev-vdW-DF2 and RPBE it's from the adsorbed complex to saddle 2.", "eV": {"r²SCAN+rVV10": 0.63, "HSE06-D3(BJ)": 0.81, "rev-vdW-DF2": 0.58, "RPBE": 1.34, "ωB97M-V on a cluster": 0.87, "r²SCAN+rVV10 on a finer k-mesh": 0.63}, "agreement": "The slab's 3 methods with dispersion span 0.23 eV, or 37% of r²SCAN+rVV10's value.", "zero_point_term_to_add_eV": {"r²SCAN+rVV10": 0.02}}, {"quantity": "saddle's energy from the gas", "definition": "The energy of saddle 1 less that of the reactants apart. It's negative where the saddle lies below the gas's level. Each method takes its own largest such value, among the sound states that it calculated, so in rev-vdW-DF2 and RPBE it's from the reactants apart to saddle 2.", "eV": {"r²SCAN+rVV10": 0.13, "HSE06-D3(BJ)": 0.37, "rev-vdW-DF2": 0.15, "RPBE": 1.3, "ωB97M-V on a cluster": 0.45, "r²SCAN+rVV10 on a finer k-mesh": 0.13}, "agreement": "The slab's 3 methods with dispersion agree on the sign, and span 0.24 eV, or 185% of r²SCAN+rVV10's value. RPBE, without dispersion, has the same sign as r²SCAN+rVV10.", "zero_point_term_to_add_eV": {"r²SCAN+rVV10": 0.15}}, {"quantity": "reverse barrier", "definition": "The energy of saddle 1 less that of the path's end. It's the largest such rise on the way back from the path's end. Each method takes its own largest such value, among the sound states that it calculated, so in rev-vdW-DF2 and RPBE it's from the path's end to saddle 2.", "eV": {"r²SCAN+rVV10": 0.46, "HSE06-D3(BJ)": 0.53, "rev-vdW-DF2": 0.39, "RPBE": 1.09, "ωB97M-V on a cluster": 0.57, "r²SCAN+rVV10 on a finer k-mesh": 0.46}, "agreement": "The slab's 3 methods with dispersion span 0.14 eV, or 30% of r²SCAN+rVV10's value.", "zero_point_term_to_add_eV": {"r²SCAN+rVV10": 0.06}}, {"quantity": "largest rise", "definition": "Each method's own largest rise from one state to a later one, between the reactants and the products, among the states that it calculated. In r²SCAN+rVV10 it's from the adsorbed complex to the products apart.", "eV": {"r²SCAN+rVV10": 1.02, "HSE06-D3(BJ)": 1.06, "rev-vdW-DF2": 0.96, "RPBE": 1.34, "ωB97M-V on a cluster": 0.98, "r²SCAN+rVV10 on a finer k-mesh": 1.02}, "agreement": "The slab's 3 methods with dispersion span 0.10 eV, or 10% of r²SCAN+rVV10's value.", "zero_point_term_to_add_eV": {"r²SCAN+rVV10": -0.19}}, {"quantity": "adsorption energy", "definition": "The energy of the adsorbed complex less that of the reactants apart. It's negative where the gas binds, before it reacts. Only places near the reacting sites were searched.", "eV": {"r²SCAN+rVV10": -0.5, "HSE06-D3(BJ)": -0.44, "rev-vdW-DF2": -0.43, "RPBE": -0.05, "ωB97M-V on a cluster": -0.42, "r²SCAN+rVV10 on a finer k-mesh": -0.5}, "agreement": "The slab's 3 methods with dispersion agree on the sign, and span 0.07 eV, or 14% of r²SCAN+rVV10's value. RPBE, without dispersion, has the same sign as r²SCAN+rVV10.", "zero_point_term_to_add_eV": {"r²SCAN+rVV10": 0.12}}, {"quantity": "reaction energy", "definition": "The energy of the products apart less that of the reactants apart. It's negative where the step releases energy. The surface after was relaxed from this path's end, and may not be in its lowest form.", "eV": {"r²SCAN+rVV10": 0.52, "HSE06-D3(BJ)": 0.62, "rev-vdW-DF2": 0.54, "RPBE": 0.42, "ωB97M-V on a cluster": 0.56, "r²SCAN+rVV10 on a finer k-mesh": 0.52}, "agreement": "The slab's 3 methods with dispersion agree on the sign, and span 0.10 eV, or 19% of r²SCAN+rVV10's value. RPBE, without dispersion, has the same sign as r²SCAN+rVV10.", "zero_point_term_to_add_eV": {"r²SCAN+rVV10": -0.07}}, {"quantity": "reaction energy before anything leaves", "definition": "The energy of the path's end less that of the reactants apart.", "eV": {"r²SCAN+rVV10": -0.32, "HSE06-D3(BJ)": -0.16, "rev-vdW-DF2": -0.23, "RPBE": 0.21, "ωB97M-V on a cluster": -0.12, "r²SCAN+rVV10 on a finer k-mesh": -0.32}, "agreement": "The slab's 3 methods with dispersion agree on the sign, and span 0.16 eV, or 50% of r²SCAN+rVV10's value. RPBE, without dispersion, has the opposite sign to r²SCAN+rVV10.", "zero_point_term_to_add_eV": {"r²SCAN+rVV10": 0.08}}, {"quantity": "desorption energy of what leaves", "definition": "The energy of the products apart less that of the path's end. It includes the surface's relaxation afterwards, and no barrier to it was searched for.", "eV": {"r²SCAN+rVV10": 0.84, "HSE06-D3(BJ)": 0.77, "rev-vdW-DF2": 0.77, "RPBE": 0.21, "ωB97M-V on a cluster": 0.68, "r²SCAN+rVV10 on a finer k-mesh": 0.84}, "agreement": "The slab's 3 methods with dispersion agree on the sign, and span 0.07 eV, or 8% of r²SCAN+rVV10's value. RPBE, without dispersion, has the same sign as r²SCAN+rVV10.", "zero_point_term_to_add_eV": {"r²SCAN+rVV10": -0.15}}], "rate_constants": {"about": "log₁₀ of rates in s⁻¹ over one saddle at one site, by harmonic transition-state theory. Each takes its method's energies, and r²SCAN+rVV10's quantum vibrations of the atoms that the zero-point terms cover, with those under 50 cm⁻¹ raised to that. The spread is that of the methods with dispersion. It isn't the whole error, since tunnelling, other paths, anharmonic motion and the other atoms' entropy are left out. None is given where a barrier is too low for the theory, or from a molecule that the method binds by under 3kT. They haven't been checked against measurements, and aren't rates of growth or etching.", "tables": [{"of": "From the adsorbed complex over saddle 1. The molecule can desorb instead, so this doesn't rank gases by how readily they react. The products lie above this saddle, so the whole step can be far slower. In rev-vdW-DF2 another of the path's rises is larger, so there the step can be slower than this.", "rates": [{"celsius": 25, "log10_per_second": {"r²SCAN+rVV10": -1.4, "HSE06-D3(BJ)": -4.4, "rev-vdW-DF2": 0.6, "RPBE": null, "ωB97M-V on a cluster": -5.3}, "spread_in_decades": 5.9}, {"celsius": 250, "log10_per_second": {"r²SCAN+rVV10": 2.7, "HSE06-D3(BJ)": 1.0, "rev-vdW-DF2": 3.9, "RPBE": null, "ωB97M-V on a cluster": 0.5}, "spread_in_decades": 3.4}, {"celsius": 600, "log10_per_second": {"r²SCAN+rVV10": 4.8, "HSE06-D3(BJ)": 3.8, "rev-vdW-DF2": 5.5, "RPBE": null, "ωB97M-V on a cluster": 3.4}, "spread_in_decades": 2.1}]}, {"of": "Backwards from the path's end over saddle 1. The molecule can desorb instead, so this doesn't rank gases by how readily they react. In rev-vdW-DF2 another of the path's rises is larger, so there the step can be slower than this.", "rates": [{"celsius": 25, "log10_per_second": {"r²SCAN+rVV10": 2.3, "HSE06-D3(BJ)": 1.1, "rev-vdW-DF2": 4.6, "RPBE": null, "ωB97M-V on a cluster": 0.4}, "spread_in_decades": 4.2}, {"celsius": 250, "log10_per_second": {"r²SCAN+rVV10": 5.9, "HSE06-D3(BJ)": 5.2, "rev-vdW-DF2": 7.2, "RPBE": null, "ωB97M-V on a cluster": 4.8}, "spread_in_decades": 2.4}, {"celsius": 600, "log10_per_second": {"r²SCAN+rVV10": 7.7, "HSE06-D3(BJ)": 7.3, "rev-vdW-DF2": 8.5, "RPBE": null, "ωB97M-V on a cluster": 7.1}, "spread_in_decades": 1.4}]}]}, "notes": ["A separate search over sites and conformers found no product of this equation alone that lies more than 0.05 eV below this path's."], "states": {"about": "All of these are r²SCAN+rVV10's, unless a key names another method. An atom's number is its place in the cell, and a bonded neighbour is any atom within about 1.3 times the sum of the covalent radii, which at a saddle can be a mere contact. Energies count from the surface before the step, with any arriving gas far away. An imaginary wavenumber is from DFT's curvature along a direction that the optimiser's model gave, so its size is roughly a lower limit. Stiff vibrations are the harmonic ones above 1300 cm⁻¹, of the atoms around the reacting bonds alone. A slab's gap and edges are those of the whole thin slab at its k-points, surface states and underside included, so they aren't the material's own. Those points omit Γ, so they can overstate even the slab's gap, and serve only to compare states. Where a molecule has no bound empty level, its LUMO is a state of its box. The dipole is the whole cell's, and is positive where its positive end is on top. Bader's charges are left out where their basins were doubtful, and on a slab with covalent bonds between like atoms, where their signs can mislead. Hirshfeld's are on another scale, and are usually several times smaller. ", "in_order": [{"state": "the surface before the step", "is": "a minimum", "lengths_Å": {"Ge46–Cl64": 2.16}, "bonded_neighbours_Å": {"Ge46": "Cl64 2.16, Ge39 2.44, Ge40 2.44, Ge37 2.44", "Cl64": "Ge46 2.16"}, "hirshfeld_charges_e": {"Ge46": 0.11, "Cl64": -0.1}, "gap_eV": {"r²SCAN+rVV10": 1.37, "HSE06-D3(BJ)": 1.72}, "band_edges_from_the_vacuum_eV": {"r²SCAN+rVV10": {"highest_filled": -6.27, "lowest_empty": -4.91}, "HSE06-D3(BJ)": {"highest_filled": -6.53, "lowest_empty": -4.81}}, "dipole_e_Å": -1.18}, {"state": "the first arriving gas", "is": "a molecule of H₂O", "lengths_Å": {"O73–H74": 0.96}, "stiff_vibrations_per_cm": [1629, 3778, 3882], "bonded_neighbours_Å": {"O73": "H74 0.96, H75 0.96", "H74": "O73 0.96"}, "hirshfeld_charges_e": {"O73": -0.31, "H74": 0.15}, "homo_lumo_gap_eV": {"r²SCAN+rVV10": 7.19, "HSE06-D3(BJ)": 7.95}}, {"state": "the second arriving gas", "is": "a molecule of H₂O", "lengths_Å": {"O76–H77": 0.96}, "stiff_vibrations_per_cm": [1629, 3778, 3882], "bonded_neighbours_Å": {"O76": "H77 0.96, H78 0.96", "H77": "O76 0.96"}, "hirshfeld_charges_e": {"O76": -0.31, "H77": 0.15}, "homo_lumo_gap_eV": {"r²SCAN+rVV10": 7.19, "HSE06-D3(BJ)": 7.95}}, {"state": "the adsorbed complex", "is": "a minimum off the path, the lowest that was found with the gas whole, which may lie at another site", "energy_eV": -0.5, "lengths_Å": {"O76–H74": 1.87, "O73–H74": 0.97, "O76–H77": 0.96, "H77–Cl64": 2.77, "H78–Cl67": 2.8}, "stiff_vibrations_per_cm": [1627, 1657, 3570, 3746, 3828, 3845], "bonded_neighbours_Å": {"Cl64": "Ge46 2.16", "Cl67": "Ge49 2.16", "O73": "H75 0.96, H74 0.97", "H74": "O73 0.97", "O76": "H78 0.96, H77 0.96", "H77": "O76 0.96", "H78": "O76 0.96"}, "hirshfeld_charges_e": {"Cl64": -0.08, "Cl67": -0.08, "O73": -0.33, "H74": 0.09, "O76": -0.26, "H77": 0.13, "H78": 0.13}, "gap_eV": {"r²SCAN+rVV10": 1.37, "HSE06-D3(BJ)": 1.72}, "dipole_e_Å": -1.23}, {"state": "the path's start", "is": "a minimum", "energy_eV": -0.44, "lengths_Å": {"Ge46–O73": 2.55, "O76–H74": 1.69, "Cl64–H77": 2.67, "O73–H74": 1.0, "O76–H77": 0.96, "Ge46–Cl64": 2.18}}, {"state": "saddle 1", "is": "a saddle", "energy_eV": 0.13, "lengths_Å": {"Ge46–O73": 1.92, "O76–H74": 1.36, "Cl64–H77": 2.25, "O73–H74": 1.09, "O76–H77": 0.98, "Ge46–Cl64": 2.87}, "angles_deg": {"H74–O73–Ge46": 123, "Cl64–Ge46–O73": 74, "O73–H74–O76": 179, "H77–O76–H74": 99, "O76–H77–Cl64": 133, "Ge46–Cl64–H77": 94}, "stiff_vibrations_per_cm": [1305, 1581, 1646, 1727, 3382, 3540, 3674], "bonded_neighbours_Å": {"Ge46": "O73 1.92, Ge37 2.43, Ge39 2.43, Ge40 2.44", "Cl64": "Ge37 2.61", "O73": "H75 0.98, H74 1.09, Ge46 1.92", "H74": "O73 1.09", "O76": "H78 0.97, H77 0.98", "H77": "O76 0.98"}, "hirshfeld_charges_e": {"Ge46": 0.18, "Cl64": -0.23, "O73": -0.2, "H74": 0.11, "O76": -0.19, "H77": 0.14}, "gap_eV": {"r²SCAN+rVV10": 1.38, "HSE06-D3(BJ)": 1.73}, "dipole_e_Å": -0.91, "other_bonds_since_the_reactants": "Ge37–Cl64 formed"}, {"state": "intermediate 1", "is": "a minimum", "energy_eV": -0.14, "lengths_Å": {"Ge46–O73": 1.91, "O76–H74": 1.37, "Cl64–H77": 2.35, "O73–H74": 1.08, "O76–H77": 0.97, "Ge46–Cl64": 3.55}, "other_bonds_since_the_reactants": "Ge37–Cl64 formed, and Ge28–Ge37 parted"}, {"state": "saddle 2", "is": "a saddle", "energy_eV": 0.13, "lengths_Å": {"Ge46–O73": 1.82, "O76–H74": 1.01, "Cl64–H77": 1.66, "O73–H74": 1.63, "O76–H77": 1.13, "Ge46–Cl64": 3.41}, "angles_deg": {"H74–O73–Ge46": 123, "Cl64–Ge46–O73": 62, "O73–H74–O76": 150, "H77–O76–H74": 97, "O76–H77–Cl64": 164, "Ge46–Cl64–H77": 80}, "stiff_vibrations_per_cm": [1367, 1648, 1682, 2992, 3434, 3619], "bonded_neighbours_Å": {"Ge46": "O73 1.82, Ge39 2.42, Ge40 2.43, Ge37 2.45", "Cl64": "H77 1.66", "O73": "H75 0.97, Ge46 1.82", "H74": "O76 1.01", "O76": "H78 0.98, H74 1.01, H77 1.13", "H77": "O76 1.13, Cl64 1.66"}, "hirshfeld_charges_e": {"Ge46": 0.17, "Cl64": -0.25, "O73": -0.26, "H74": 0.12, "O76": -0.14, "H77": 0.09}, "gap_eV": {"r²SCAN+rVV10": 1.37, "HSE06-D3(BJ)": 1.72}, "dipole_e_Å": -1.06}, {"state": "the path's end", "is": "a minimum", "energy_eV": -0.32, "lengths_Å": {"Ge46–O73": 1.78, "O76–H74": 0.97, "Cl64–H77": 1.36, "O73–H74": 1.98, "O76–H77": 1.56, "Ge46–Cl64": 4.66}, "stiff_vibrations_per_cm": [1619, 1982, 3491, 3614, 3817], "bonded_neighbours_Å": {"Ge46": "O73 1.78, Ge40 2.43, Ge37 2.44, Ge39 2.44", "Cl64": "H77 1.36", "O73": "H75 0.98, Ge46 1.78", "H74": "O76 0.97", "O76": "H78 0.96, H74 0.97", "H77": "Cl64 1.36"}, "hirshfeld_charges_e": {"Ge46": 0.18, "Cl64": -0.16, "O73": -0.28, "H74": 0.12, "O76": -0.22, "H77": 0.07}, "gap_eV": {"r²SCAN+rVV10": 1.38, "HSE06-D3(BJ)": 1.73}, "dipole_e_Å": -1.26}, {"state": "the surface after the step", "is": "a minimum", "lengths_Å": {"Ge46–O73": 1.78}, "stiff_vibrations_per_cm": [3742], "bonded_neighbours_Å": {"Ge46": "O73 1.78, Ge40 2.43, Ge39 2.44, Ge37 2.44", "O73": "H75 0.97, Ge46 1.78"}, "hirshfeld_charges_e": {"Ge46": 0.18, "O73": -0.29}, "gap_eV": {"r²SCAN+rVV10": 1.37, "HSE06-D3(BJ)": 1.73}, "band_edges_from_the_vacuum_eV": {"r²SCAN+rVV10": {"highest_filled": -6.2, "lowest_empty": -4.83}, "HSE06-D3(BJ)": {"highest_filled": -6.47, "lowest_empty": -4.74}}, "dipole_e_Å": -1.12}, {"state": "the first leaving gas", "is": "a molecule of HCl", "lengths_Å": {"Cl64–H77": 1.28}, "stiff_vibrations_per_cm": [2975], "bonded_neighbours_Å": {"Cl64": "H77 1.28", "H77": "Cl64 1.28"}, "hirshfeld_charges_e": {"Cl64": -0.11, "H77": 0.11}, "homo_lumo_gap_eV": {"r²SCAN+rVV10": 7.8, "HSE06-D3(BJ)": 8.31}}, {"state": "the second leaving gas", "is": "a molecule of H₂O", "lengths_Å": {"O76–H74": 0.96}, "stiff_vibrations_per_cm": [1637, 3788, 3891], "bonded_neighbours_Å": {"H74": "O76 0.96", "O76": "H78 0.96, H74 0.96"}, "hirshfeld_charges_e": {"H74": 0.15, "O76": -0.31}, "homo_lumo_gap_eV": {"r²SCAN+rVV10": 7.19, "HSE06-D3(BJ)": 7.96}}]}, "structures": {"about": "Positions in Å of the reacting groups and the atoms that hold them, with the vacuum along +z. The minima and saddles are r²SCAN+rVV10's. The slab is periodic in its plane, so two bonded atoms may be printed a cell apart.", "the path's start": "Ge37 2.05 8.04 14.03; Ge39 4.01 4.61 14.13; Ge40 6.01 8.08 14.16; Ge46 4.02 6.91 14.97; Cl64 3.26 7.26 16.99; O73 5.85 6.04 16.51; H74 5.90 6.66 17.28; H75 5.76 5.16 16.92; O76 5.94 7.63 18.67; H77 5.17 8.21 18.60; H78 6.70 8.22 18.56", "saddle 1": "Ge37 2.05 8.03 14.57; Ge39 4.01 4.56 13.98; Ge40 6.02 8.06 14.04; Ge46 4.13 6.80 14.92; Cl64 2.54 7.75 17.12; O73 5.06 6.28 16.52; H74 5.14 6.93 17.39; H75 5.04 5.34 16.80; O76 5.22 7.75 18.47; H77 4.33 8.14 18.42; H78 5.83 8.47 18.24", "saddle 2": "Ge37 2.04 8.04 14.46; Ge39 4.02 4.57 13.96; Ge40 6.02 8.07 14.03; Ge46 4.12 6.81 14.87; Cl64 2.21 7.73 17.53; O73 4.70 6.37 16.53; H74 5.09 7.49 17.66; H75 3.96 5.95 17.01; O76 4.81 8.19 18.33; H77 3.71 8.17 18.10; H78 5.19 9.04 18.01", "the path's end": "Ge37 2.01 8.08 14.07; Ge39 4.00 4.62 14.09; Ge40 6.00 8.07 14.05; Ge46 4.02 6.93 14.88; Cl64 2.76 6.39 19.33; O73 4.21 7.07 16.65; H74 5.32 7.69 18.16; H75 3.49 6.70 17.19; O76 5.33 7.73 19.14; H77 3.95 7.03 19.39; H78 5.29 8.67 19.35"}, "run_times": ["search for the step's paths with the learned potential PET-MAD and D3(BJ) (78 atoms): 2,885 s on 16 vCPUs (AMD EPYC).", "starts for a second search with the learned potential PET-MAD and D3(BJ) (78 atoms): 204 s on 8 vCPUs (AMD EPYC).", "searches for saddles and their ends with a learned potential, and not DFT (78 atoms): 218 s on one shared H100.", "single points on a second search's paths with the learned potential PET-MAD and D3(BJ) (78 atoms): 93 s on 4 vCPUs (AMD EPYC).", "search for the lowest product with the learned potential PET-MAD and D3(BJ), 2 runs (75 to 78 atoms): 95 to 124 s each on 16 vCPUs (AMD EPYC).", "first guesses at the step's saddles with the learned potential PET-MAD and D3(BJ) (75 atoms): 207 s on 16 vCPUs (AMD EPYC).", "relaxations with a learned potential, and not DFT (73 atoms): 9 s on one shared H100.", "checks of the proposed structures with the learned potential PET-MAD and D3(BJ) (75 atoms): 25 s on 8 vCPUs (AMD EPYC).", "single points of a molecule or a capped cluster in HSE06-D3(BJ), ωB97M-V, r²SCAN+rVV10, in a triple-zeta basis, in PySCF, 6 runs (23 to 29 atoms): 207 to 445 s each on 16 vCPUs (AMD EPYC).", "single points of a molecule or a capped cluster in HSE06-D3(BJ), ωB97M-V, r²SCAN+rVV10, in a triple-zeta basis, in PySCF, 3 runs (2 to 3 atoms): 8 to 12 s each on 8 vCPUs (AMD EPYC)."]}